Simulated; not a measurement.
{"formula": "Y5Se6", "space_group": "C2/m", "property": "Bader charges", "method": {"name": "r²SCAN+rVV10, with Bader's analysis of the density", "program": "our DFT code", "known_error": "In our tests on over 100 crystals, our DFT code's and VASP's mean charges of an element differed by 0.01 e in the median, and by about 0.3 e at most, in perchlorates, where our DFT code's match a calculation with all the electrons."}, "notes": ["A Bader charge is not an oxidation state: in a salt it's usually smaller, and in an alloy it also counts how the atoms share the space.", "Our own script averages the atoms' charges, and gives any maximum of the density on a bond between two like atoms of a non-metal or metalloid to those atoms.", "Electrons between the atoms, as in an electride, count as an atom's unless the density has a maximum there."], "values": {"mean_charges_e": {"Y": 1.79, "Se": -1.49}, "mean_basin_volumes_Å3": {"Y": 15.6, "Se": 33.4}}, "structure": {"cell": {"a": 6.996, "b": 12.107, "c": 6.988, "beta": 109.53}, "sites": [["Y", "2a", 0, 0, 0], ["Y", "4g", 0, 0.3353, 0], ["Y", "4h", 0, 0.1654, 0.5], ["Se", "4i", 0.2539, 0, 0.7442], ["Se", "8j", 0.247, 0.3354, 0.7477]], "relaxed_in": "r²SCAN+rVV10", "starting_structure": "a calculated one from the Alexandria database"}, "ground_state": {"method": "r²SCAN+rVV10", "program": "our DFT code", "energy_above_hull_meV_per_atom": 0, "magnetic_order": "none"}, "run_times": {"this_property": ["Our DFT code, r²SCAN+rVV10 single point with Bader charges (11 atoms, 288 k-points): 16 s on 16 vCPUs (AMD EPYC)."]}}